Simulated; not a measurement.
{"title": "The residual resistivity of Cu (fcc) with Al on sites of Cu, 2.9 for each 100 of all its sites", "composition, at.%": {"Cu": 97.1, "Al": 2.9}, "the perfect crystal": "Cu (fcc), Fm-3m (225)", "series": ["The residual resistivity of Cu (fcc) with Al on sites of Cu", "The residual resistivity of Cu (fcc) with defects, about 3 for each 100 of all the crystal's sites", "The residual resistivity of metals with Al on sites of the host, about 3 for each 100 of all the crystal's sites"], "method": "The Kubo–Greenwood formula, summed by our own script on the levels and velocities of plane-wave PAW DFT in VASP 6.6.1, in r²SCAN, PBEsol and LDA, all on structures that PBEsol relaxed at 400 eV on 2×2×2 k-points. Each method has one self-consistent run on each cell, on 8 other inequivalent k-points, at 400 eV, with a Gaussian smearing of 0.1 eV and the PBE PAW datasets Al and Cu. The runs have no spin, and no moments were tried. A periodic cell conducts perfectly by itself, so each one's conductivity, as a mean over directions, was summed with an added scattering rate η of 0.1 to 0.5 eV (a Lorentzian's half width), and fitted to 1/(ρ + aη) + cη. The result is the cells' mean ρ, and the extrapolation is our own. The atoms are at rest, so it leaves out phonons, as well as grain boundaries, surfaces, spin–orbit coupling and localisation beyond the cell.", "structures found by": "Three supercells of different shapes each had 208 Cu sites. In each, 6 random Cu atoms were replaced by Al. Each cell was shaken and relaxed on the learned potential PET-MAD, and PBEsol then relaxed its atoms and its cell. The disorder is frozen in, and wasn't annealed. We didn't calculate whether the crystal would hold so much, or would hold it in this form, so a real film may instead have other defects, clusters or a second phase.", "our tests": "We compared about 680 of our results with about 3 defects for each 100 sites, in PBEsol, with the dilute limit by another method and program, which they needn't match exactly. In hosts with ample carriers, about 530 defects with no spin gave a median of 0.99 times that limit, with four fifths between 0.78 and 1.22 times, and all between 0.3 and 2.5. Another 70 weak scatterers, whose limit is under 5 µΩ·cm, gave 0.8 to 2.3 times, and 34 that were run with spin 0.2 to 1.9. In semimetals and other hosts with few carriers, 46 gave 0.1 to 3.3 times. That leaves out the cases that we call unresolved and ten whose guests lay in another place, and no larger amount was compared. The functionals share these errors, so their spread is no bound on them.", "lab check": "This method narrowly passed its lab check on crystals. r²SCAN (or PBEsol, for three with moments) was off by a factor of 1.32 on average, where our limit for passing is 1.35, against the measured residual resistivities of 21 crystals with 2 to 26% of vacancies or solutes. It gave 0.6 to 1.3 times the measured value, but 3.5 times for one nitride whose perfect crystal is unstable. It put in the right order all ten pairs that differ only in amount, and whose measured values differ by over 20%. None had interstitials or exchanged atoms, and none was of NiAl, TiN, Ru, Mo, Rh or Ir.", "results": {"r²SCAN": {"the residual resistivity, in µΩ·cm": 2.8, "the same from each cell alone, µΩ·cm": [3.2, 2.5, 2.7], "the same from η of 0.2 to 0.6 eV, µΩ·cm": 3.1, "the same for the perfect crystal, which should give zero, µΩ·cm": 0.0, "states at the Fermi level, per eV and atom": 0.28, "the perfect crystal's states there": 0.29}, "PBEsol": {"the residual resistivity, in µΩ·cm": 2.7, "the same from each cell alone, µΩ·cm": [3.1, 2.4, 2.5], "the same from η of 0.2 to 0.6 eV, µΩ·cm": 3.0, "the same for the perfect crystal, which should give zero, µΩ·cm": 0.0, "states at the Fermi level, per eV and atom": 0.29, "the perfect crystal's states there": 0.31}, "LDA": {"the residual resistivity, in µΩ·cm": 2.7, "the same from each cell alone, µΩ·cm": [3.1, 2.4, 2.5], "the same from η of 0.2 to 0.6 eV, µΩ·cm": 3.0, "the same for the perfect crystal, which should give zero, µΩ·cm": 0.0, "states at the Fermi level, per eV and atom": 0.29, "the perfect crystal's states there": 0.31}}, "the methods' range, as % of their mean": 4, "the resistivity over the number of defects for each 100 of all the sites, µΩ·cm": {"r²SCAN": 0.97, "PBEsol": 0.94, "LDA": 0.94}, "each element's rough share of the states at the Fermi level within the atoms' spheres, in r²SCAN, %": {"Cu": 99, "Al": 1}, "the relaxed cells, in PBEsol": {"density, g/cm³": 9.11, "the perfect crystal's density, g/cm³": 9.37, "swelling over the perfect crystal with as many sites, % by volume (unsure by 0.5 points or more)": 1.1, "the largest principal strain of any cell against the perfect crystal, at equal volumes, % (unsure by up to 2 points)": 0.6, "rms move of the atoms from their sites, Å": 0.02, "shortest and typical distance from an atom of the first element to the nearest of the second, Å": {"Al–Al": [2.7, 3.95], "Al–Cu": [2.47, 2.52], "Cu–Cu": [2.48, 2.51]}}, "the first cell": {"vectors, Å": [[3.572, -8.878, 8.921], [3.579, -7.116, -10.722], [12.554, 5.349, 0.001]], "atoms, Å": [["Al", 14.33, 0.01, -3.58], ["Al", 10.75, -7.08, 7.12], ["Al", 3.58, -1.84, -1.86], ["Al", 10.76, 1.79, 1.79], ["Al", 3.59, 0.13, 0.0], ["Al", 3.58, -1.84, 1.85], ["Cu", 16.14, -3.53, -8.93], ["Cu", 16.13, -5.33, -7.13], ["Cu", 16.12, -7.11, -5.36], ["Cu", 14.33, -10.64, -3.58], ["Cu", 16.13, -8.87, -3.58], ["Cu", 17.92, -7.1, -3.58], ["Cu", 14.34, -12.4, -1.79], ["Cu", 16.13, -10.64, -1.79], ["Cu", 17.92, -8.86, -1.79], ["Cu", 10.76, -5.32, -8.92], ["Cu", 12.54, -3.53, -8.93], ["Cu", 14.35, -1.76, -8.92], ["Cu", 8.97, -8.9, -7.13], ["Cu", 10.75, -7.11, -7.14], ["Cu", 12.53, -5.33, -7.13], ["Cu", 14.34, -3.54, -7.13], ["Cu", 8.95, -10.67, -5.36], ["Cu", 10.75, -8.89, -5.36], ["Cu", 12.54, -7.11, -5.36], ["Cu", 14.33, -5.33, -5.35], ["Cu", 16.13, -3.55, -5.36], ["Cu", 8.94, -12.43, -3.59], ["Cu", 10.74, -10.66, -3.58], ["Cu", 12.54, -8.88, -3.58], ["Cu", 14.33, -7.1, -3.58], ["Cu", 16.12, -5.32, -3.58], ["Cu", 8.92, -14.17, -1.79], ["Cu", 10.74, -12.42, -1.79], ["Cu", 12.54, -10.65, -1.79], ["Cu", 14.33, -8.87, -1.79], ["Cu", 16.13, -7.09, -1.79], ["Cu", 14.33, -10.63, -0.01], ["Cu", 16.12, -8.86, -0.01], ["Cu", 17.91, -7.08, 0.0], ["Cu", 5.38, -7.09, -8.92], ["Cu", 7.18, -5.28, -8.9], ["Cu", 8.98, -3.53, -8.92], ["Cu", 5.35, -8.9, -7.13], ["Cu", 7.17, -7.1, -7.12], ["Cu", 8.97, -5.32, -7.14], ["Cu", 10.76, -3.54, -7.14], ["Cu", 12.54, -1.77, -7.15], ["Cu", 14.34, 0.01, -7.15], ["Cu", 5.36, -10.68, -5.36], ["Cu", 7.16, -8.9, -5.36], ["Cu", 8.96, -7.11, -5.36], ["Cu", 10.75, -5.33, -5.36], ["Cu", 12.54, -3.55, -5.36], ["Cu", 14.33, -1.78, -5.37], ["Cu", 7.16, -10.67, -3.58], ["Cu", 8.95, -8.89, -3.58], ["Cu", 10.75, -7.11, -3.58], ["Cu", 12.54, -5.32, -3.58], ["Cu", 14.33, -3.55, -3.58], ["Cu", 7.15, -12.43, -1.79], ["Cu", 8.95, -10.66, -1.79], ["Cu", 10.74, -8.88, -1.79], ["Cu", 12.54, -7.1, -1.79], ["Cu", 14.33, -5.32, -1.8], ["Cu", 16.13, -3.54, -1.79], ["Cu", 7.15, -14.2, 0.0], ["Cu", 8.94, -12.42, 0.0], ["Cu", 10.74, -10.65, 0.0], ["Cu", 12.53, -8.87, -0.01], ["Cu", 14.33, -7.09, -0.01], ["Cu", 16.12, -5.31, -0.01], ["Cu", 12.54, -10.64, 1.77], ["Cu", 14.33, -8.86, 1.77], ["Cu", 16.12, -7.08, 1.77], ["Cu", 3.58, -7.11, -7.14], ["Cu", 5.38, -5.33, -7.14], ["Cu", 7.18, -3.54, -7.14], ["Cu", 5.37, -7.11, -5.36], ["Cu", 7.17, -5.33, -5.36], ["Cu", 8.97, -3.55, -5.36], ["Cu", 10.75, -1.77, -5.36], ["Cu", 12.53, 0.01, -5.38], ["Cu", 5.37, -8.89, -3.58], ["Cu", 7.17, -7.12, -3.58], ["Cu", 8.96, -5.33, -3.58], ["Cu", 10.74, -3.56, -3.58], ["Cu", 12.52, -1.78, -3.58], ["Cu", 5.36, -10.66, -1.79], ["Cu", 7.16, -8.89, -1.8], ["Cu", 8.96, -7.11, -1.8], ["Cu", 10.74, -5.33, -1.79], ["Cu", 12.53, -3.55, -1.79], ["Cu", 14.33, -1.78, -1.79], ["Cu", 7.15, -10.65, 0.0], ["Cu", 8.96, -8.88, -0.01], ["Cu", 10.75, -7.1, -0.01], ["Cu", 12.53, -5.32, -0.01], ["Cu", 14.33, -3.54, -0.01], ["Cu", 7.15, -12.43, 1.78], ["Cu", 8.95, -10.65, 1.78], ["Cu", 10.75, -8.87, 1.77], ["Cu", 12.54, -7.09, 1.77], ["Cu", 14.33, -5.31, 1.77], ["Cu", 16.13, -3.53, 1.77], ["Cu", 12.54, -8.87, 3.55], ["Cu", 14.33, -7.08, 3.55], ["Cu", 16.11, -5.3, 3.55], ["Cu", 3.59, -5.34, -5.38], ["Cu", 5.39, -3.56, -5.37], ["Cu", 7.18, -1.77, -5.37], ["Cu", 3.59, -7.12, -3.58], ["Cu", 5.39, -5.34, -3.59], ["Cu", 7.17, -3.56, -3.58], ["Cu", 8.96, -1.77, -3.58], ["Cu", 10.74, 0.01, -3.58], ["Cu", 12.52, 1.8, -3.58], ["Cu", 5.38, -7.11, -1.8], ["Cu", 7.17, -5.34, -1.8], ["Cu", 8.95, -3.55, -1.79], ["Cu", 10.74, -1.78, -1.79], ["Cu", 12.52, 0.0, -1.78], ["Cu", 5.37, -8.88, -0.01], ["Cu", 7.17, -7.11, -0.01], ["Cu", 8.95, -5.33, -0.01], ["Cu", 10.74, -3.55, -0.01], ["Cu", 12.53, -1.78, -0.01], ["Cu", 14.33, 0.0, -0.01], ["Cu", 5.36, -10.65, 1.77], ["Cu", 7.16, -8.88, 1.78], ["Cu", 8.96, -7.1, 1.78], ["Cu", 10.75, -5.31, 1.77], ["Cu", 12.54, -3.54, 1.77], ["Cu", 14.33, -1.77, 1.77], ["Cu", 7.16, -10.65, 3.55], ["Cu", 8.96, -8.87, 3.55], ["Cu", 10.76, -7.09, 3.55], ["Cu", 12.55, -5.3, 3.56], ["Cu", 14.33, -3.53, 3.56], ["Cu", 12.56, -7.08, 5.33], ["Cu", 14.33, -5.3, 5.34], ["Cu", 16.13, -3.52, 5.34], ["Cu", 17.9, -7.08, 3.54], ["Cu", 3.6, -3.58, -3.62], ["Cu", 5.4, -1.78, -3.6], ["Cu", 7.18, 0.0, -3.59], ["Cu", 3.59, -5.35, -1.79], ["Cu", 5.4, -3.58, -1.8], ["Cu", 7.17, -1.78, -1.79], ["Cu", 8.97, 0.0, -1.79], ["Cu", 10.76, 1.8, -1.79], ["Cu", 12.55, 3.58, -1.79], ["Cu", 3.58, -7.11, -0.01], ["Cu", 5.38, -5.34, -0.01], ["Cu", 7.16, -3.55, -0.01], ["Cu", 8.95, -1.78, 0.0], ["Cu", 10.74, -0.01, -0.01], ["Cu", 12.55, 1.79, -0.01], ["Cu", 5.37, -7.11, 1.77], ["Cu", 7.17, -5.33, 1.78], ["Cu", 8.95, -3.55, 1.78], ["Cu", 10.74, -1.78, 1.78], ["Cu", 12.54, -0.01, 1.78], ["Cu", 5.36, -8.88, 3.55], ["Cu", 7.16, -7.1, 3.55], ["Cu", 8.96, -5.32, 3.56], ["Cu", 10.75, -3.53, 3.56], ["Cu", 12.54, -1.77, 3.57], ["Cu", 14.33, 0.0, 3.57], ["Cu", 5.34, -10.65, 5.32], ["Cu", 7.16, -8.87, 5.32], ["Cu", 8.95, -7.09, 5.32], ["Cu", 10.76, -5.29, 5.33], ["Cu", 12.55, -3.53, 5.35], ["Cu", 14.34, -1.76, 5.35], ["Cu", 12.56, -5.29, 7.13], ["Cu", 14.35, -3.52, 7.14], ["Cu", 1.76, -3.57, -1.78], ["Cu", 5.37, 0.0, -1.81], ["Cu", 3.58, -3.6, 0.0], ["Cu", 5.36, -1.77, 0.0], ["Cu", 7.17, 0.0, 0.01], ["Cu", 8.96, 1.79, 0.0], ["Cu", 10.77, 3.59, 0.0], ["Cu", 3.57, -5.35, 1.78], ["Cu", 5.39, -3.58, 1.78], ["Cu", 7.16, -1.78, 1.79], ["Cu", 8.94, 0.0, 1.79], ["Cu", 3.57, -7.1, 3.56], ["Cu", 5.37, -5.33, 3.57], ["Cu", 7.17, -3.55, 3.57], ["Cu", 8.95, -1.77, 3.57], ["Cu", 10.75, 0.0, 3.59], ["Cu", 5.37, -7.1, 5.34], ["Cu", 7.17, -5.31, 5.34], ["Cu", 8.96, -3.54, 5.35], ["Cu", 10.75, -1.77, 5.36], ["Cu", 5.37, -8.86, 7.12], ["Cu", 7.16, -7.05, 7.11], ["Cu", 8.96, -5.29, 7.13], ["Cu", 1.8, -1.76, 0.0], ["Cu", 5.41, 1.83, 0.02], ["Cu", 1.77, -3.58, 1.78], ["Cu", 5.38, 0.02, 1.8], ["Cu", 3.57, -3.59, 3.6], ["Cu", 3.57, -5.34, 5.36], ["Cu", 3.58, -7.1, 7.14], ["Cu", 7.16, -15.98, -1.79]]}, "run_times": ["relaxations with the learned potential PET-MAD, and not DFT, 4 runs (208 atoms): 39 to 42 s each on 4 vCPUs (AMD EPYC).", "PBEsol relaxation, in VASP, 4 runs (208 atoms): 903 to 3,232 s each on 32 vCPUs (AMD EPYC, Intel Xeon).", "r²SCAN single point with optical matrix elements, in VASP, 6 runs (208 atoms): 2,275 to 4,808 s each on 32 vCPUs (AMD EPYC, Intel Xeon).", "PBEsol single point with optical matrix elements, in VASP, 6 runs (208 atoms): 2,152 to 3,401 s each on 32 vCPUs (AMD EPYC, Intel Xeon).", "LDA single point with optical matrix elements, in VASP, 6 runs (208 atoms): 2,002 to 4,052 s each on 32 vCPUs (AMD EPYC, Intel Xeon)."]}